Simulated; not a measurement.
{"series": "H in place of O, in a stack of amorphous Al₂O₃ between Mo(110) electrodes with 6.2 more O per nm², by its depth", "what_changes": "its depth", "about": "These values are gathered from the members' own records, and the series may have further members that aren't given here. A pair of members is compared in the methods that have both. The methods disagree on it if two put it in opposite orders, each by more than any stated margin, and it's otherwise too close to tell if one is within that margin. Signs are counted likewise. A percentage is null where the mean size is within the margin. Agreement between methods doesn't show that they're right.", "quantities": [{"quantity": "the formation energy at the electrode's Fermi level, with atoms from their elements, in eV", "methods_and_checks": ["Plane-wave PAW DFT, with waves that fade out about a cutoff of 510 eV and end at 561, a shifted 2×2×1 k-mesh and 0.2 eV of Gaussian smearing, extrapolated to none. The meta-GGA r²SCAN relaxed all the atoms, and so did the screened hybrid HSE06 for a defect that was put over 3.5 Å into the oxide. The other values, with the meta-GGA LAK's and the GGA PBEsol's, are single points on r²SCAN's structures. Each functional's last run had a search for lower electronic states, and a free spin unless a note says otherwise. A hybrid gives the oxide the widest gap of these, and is the least suited to the metal. Against 10 measured barriers for electrons, in stacks with stoichiometric interfaces, HSE06 was 1.34 eV off on average (42% of their size), mostly too low. That failed our check, as it did no better between like cases than predicting no change. Against 8 measured barriers for electrons, in stacks with oxidised interfaces, HSE06 was 0.80 eV off on average (25% of their size), mostly too low. That failed our check, as it did no better between like cases than predicting no change. A defect's shift of the barrier had the measured sign in 9 of 9 cases in HSE06, as a median over sites, though 7 of those medians were under 0.1 eV. No formation energy or size of a shift was checked. The members also differ in their sites' own bonding. The cell is neutral, so any charge on the defect comes from the electrodes, whose Fermi level sets it. Every value is for this cell's 8.9 × 10¹³ defects per cm², with no correction to a lone defect. Inside the oxide that density favours smaller charges, lowers a positive defect's levels and raises a negative one's. No value has vibrations or temperature. "], "members": [{"member": "1.0 Å from the electrode's outer plane at interface 1, where O150 had three Mo and one Al", "HSE06": 3.08, "LAK": 3.34, "r²SCAN": 3.39, "PBEsol": 3.24}, {"member": "9.1 Å from the electrode's outer plane at interface 1, in the amorphous Al₂O₃, where O85 had three Al", "note": "Its charge state is +1 in HSE06, LAK and r²SCAN. In HSE06 and r²SCAN the bonding also changed over 5 Å from the defect (Al120–O193), which is particular to this model, and the bands' shifts include that dipole. By a continuum model that is good to about a factor of two, with a charge of +1 its periodic copies raise the formation energy by roughly 0.1 eV, against a lone defect's between the same electrodes.", "HSE06": 5.93, "LAK": 6.24, "r²SCAN": 6.17}], "agreement": {"margin": 0.05, "all methods": {"on_each_member's_sign": {"agree": 2, "disagree": 0}, "on_each_pair's_order": {"agree": 1, "disagree": 0}}, "LAK against HSE06": {"on_each_member's_sign": {"agree": 2, "disagree": 0}, "on_each_pair's_order": {"agree": 1, "disagree": 0}, "mean_difference": 0.285, "mean_absolute_difference_as_percent_of_the_mean_size": 6.3, "mean_absolute_difference_in_changes_between_members_as_percent_of_their_mean_size": 1.8}, "r²SCAN against HSE06": {"on_each_member's_sign": {"agree": 2, "disagree": 0}, "on_each_pair's_order": {"agree": 1, "disagree": 0}, "mean_difference": 0.275, "mean_absolute_difference_as_percent_of_the_mean_size": 6.1, "mean_absolute_difference_in_changes_between_members_as_percent_of_their_mean_size": 2.5}}}]}